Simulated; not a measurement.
{"formula": "HgSe", "space_group": "Fm-3m", "property": "lattice thermal conductivity", "of": {"temperature_K": 300}, "method": {"name": "harmonic phonons by finite displacements in r²SCAN", "program": "Our DFT code for the forces and phonopy 4.13 for the interpolation, with our own scripts for the force constants and sums", "known_error": "In our tests of r²SCAN, 11 of 136 crystals with a measured structure had an imaginary mode, and in 7 crystals whose lowest mode was at 20i to 73i cm⁻¹, VASP's lay within 9 cm⁻¹ of it."}, "notes": ["The electrons are smeared by 0.15 eV, which weakens any anomaly that comes from the Fermi surface.", "In a metal an imaginary mode can depend on the functional: in our test on a compound without moments, one of about 70i cm⁻¹ in r²SCAN was a real 75 in PBEsol.", "The k-points can move a metal's low modes far: in our tests a denser mesh raised one by half in one metal, and made a large imaginary one real in another.", "The values leave out spin–orbit coupling.", "The remaining notes are on the crystal's structure and ground state.", "A real form can lie above another if it is made at high pressure or temperature. DFT can also misrank two forms, as r²SCAN puts rutile above anatase, and hcp Co above bcc."], "caution": "Some of these results are doubtful; see the notes after them.", "structure": {"cell": {"a": 5.738}, "sites": [["Hg", "4a", 0, 0, 0], ["Se", "4b", 0.5, 0.5, 0.5]], "relaxed_in": "r²SCAN", "starting_structure": "a calculated one from the Materials Project"}, "values": {"conductivity_W_per_m_K": null}, "ground_state": {"method": "r²SCAN", "program": "our DFT code", "energy_above_hull_meV_per_atom": 144, "magnetic_order": "none"}, "notes_on_the_results": {"notes": ["No conductivity was calculated, since the Boltzmann equation needs every phonon to be real.", "The imaginary modes weren't calculated again with more k-points, although too few can make one where the bands are steep.", "There are imaginary modes at 2 of the 6 wavevectors that were calculated. The lowest calculated mode is 80i cm⁻¹ at L. It has 100% of its kinetic energy on Se, and moves the atoms mostly across the wavevector. Se moves furthest. So the crystal, as calculated, would distort at 0 K, unless zero-point motion prevents it. Heat can make such a structure stable, which harmonic phonons can't show.", "The remaining notes are on the crystal's structure and ground state.", "The crystal lies 144 meV per atom above another structure of this formula, one from the Materials Project in space group P3_221.", "Another structure of this formula, a measured one (COD 9000047) in space group F-43m, lies 139 meV per atom below the crystal."]}, "run_times": {"this_property": ["Our DFT code, r²SCAN single point (2 atoms, 6,912 k-points): 13 s on 4 vCPUs (AMD EPYC).", "Our DFT code, r²SCAN single point, 8 runs: from 22 s (2 atoms, 6,912 k-points) to 1.8 min (8 atoms, 1,728 k-points) on 16 vCPUs, summing to 6.5 min.", "phonopy, phonon spectrum and thermal properties from given force constants (2 atoms): 2 s on 4 vCPUs (AMD EPYC).", "phonopy, phonon density of states from given force constants (2 atoms): 2 s on 4 vCPUs (AMD EPYC).", "Together these used 1.7 vCPU-hours."]}}